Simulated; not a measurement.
{"formula": "Er3Au3Sb4", "space_group": "I-43d", "property": "elastic stiffness", "method": {"name": "r²SCAN, from the stresses under strains of about 1% with the atoms relaxed, at 0 K", "program": "our DFT code", "known_error": "In our tests of r²SCAN on semiconductors and insulators without moments, the bulk modulus was typically 6% from the measured one (167 crystals), and the shear modulus 4%, mostly too high (57)."}, "notes": ["The constants are the independent ones, in Voigt's notation.", "The first three moduli are a polycrystal's, as Hill's means of Reuss's and Voigt's bounds, and they give the sound speeds and the Debye temperature. The hydrostatic bulk modulus is a single crystal's, in the limit of zero pressure. The minimum conductivity is Cahill's estimate of what vibrations alone would carry in the same solid fully disordered, at high temperature, and isn't the crystal's.", "An elastically stable crystal can still have unstable vibrations.", "With 4f held in the core, any softening from those electrons' order or their response to a strain is left out. In our tests on 19 such crystals of trivalent lanthanides, eight of them elements, the bulk modulus was typically 4% from the measured one.", "The values leave out spin–orbit coupling.", "The remaining notes are on the crystal's structure and ground state.", "Er is calculated as trivalent, with its 4f electrons held in the core, so their moment and levels are left out. Its PAW file is pslibrary's, regenerated with an added f projector that was set by agreement with VASP.", "With spin–orbit coupling a gap in r²SCAN is usually too narrow, so it needn't be nearer the real one than the gap without.", "The ground state's values with spin–orbit coupling are our DFT code's without it, plus the changes that VASP finds in r²SCAN, since our DFT code can't add it with our PAW files that hold 4f electrons in the core."], "caution": "The crystal's structure or ground state is in some doubt; see the notes after the results.", "structure": {"cell": {"a": 9.832}, "sites": [["Er", "12a", 0.375, 0, 0.25], ["Au", "12b", 0.875, 0, 0.25], ["Sb", "16c", 0.0881, 0.0881, 0.0881]], "relaxed_in": "r²SCAN", "starting_structure": "a calculated one from the Materials Project"}, "values": {"bulk_modulus_GPa": 89.9, "shear_modulus_GPa": 43.5, "young_modulus_GPa": 112, "poisson_ratio": 0.29, "elastically_stable": true, "elastic_constants_GPa": {"C11": 147, "C12": 61.4, "C44": 44.1}, "density_g_per_cm3": 11.0, "hydrostatic_bulk_modulus_GPa": 89.9, "bulk_modulus_bounds_GPa": [89.9, 89.9], "shear_modulus_bounds_GPa": [43.5, 43.5], "universal_anisotropy_index": 0.0, "bulk_over_shear_modulus": 2.07, "young_moduli_along_x_y_z_GPa": [110, 110, 110], "linear_compressibilities_along_x_y_z_per_TPa": [3.71, 3.71, 3.71], "longitudinal_sound_speed_km_per_s": 3.66, "transverse_sound_speed_km_per_s": 1.99, "mean_sound_speed_km_per_s": 2.22, "debye_temperature_K": 229, "minimum_lattice_thermal_conductivity_W_per_m_K": 0.51}, "ground_state": {"method": "r²SCAN", "program": "our DFT code", "energy_above_hull_meV_per_atom": 0, "magnetic_order_without_4f_moments": "none"}, "notes_on_the_results": {"notes": ["The remaining notes are on the crystal's structure and ground state.", "The ground state's band edges weren't searched for again with spin–orbit coupling, so its gap with that may be too wide.", "Without spin–orbit coupling, a narrow gap in r²SCAN of a compound of Sb, Te, Hg or Tl can be too wide as well as too narrow."]}, "run_times": {"this_property": ["Our DFT code, r²SCAN relaxation in a fixed cell for the elastic constants, 3 runs (20 atoms, 5×5×5 k-mesh): from 18 s (1 step) to 95 s (4 steps) on 16 vCPUs (AMD EPYC), summing to 3.1 min."]}}